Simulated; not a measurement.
{"formula": "Ba2MnI6", "space_group": "P2_1/c", "property": "altermagnetism and spin splitting", "method": {"name": "r²SCAN+U+rVV10 (U = 1.7 eV on Mn)", "program": "dft", "known_error": "Its classing of a given order agreed with a second analysis for all 137 antiferromagnets in our tests, and r²SCAN overstated the largest splitting by 40% in the one metal that we set against photoemission (Yang et al., arXiv:2405.12575)."}, "notes": ["These values belong to the calculated collinear order, which may well not be the real one, and another order would have others.", "The remaining notes are on the crystal's structure and ground state.", "In our tests on five chlorides and bromides, the gap in r²SCAN with a U was up to 1.5 eV too narrow.", "With spin–orbit coupling a gap in r²SCAN+U+rVV10 is usually too narrow, so it needn't be nearer the real one than the gap without.", "r²SCAN+U+rVV10 can choose the wrong magnetic order, or give one to a crystal that really has none."], "caution": "Some of these results are doubtful; see the notes after them.", "structure": {"cell": {"a": 7.507, "b": 8.805, "c": 13.117, "beta": 124.05}, "sites": [["Ba", "4e", 0.29, 0.1099, 0.7448], ["Mn", "2a", 0, 0, 0], ["I", "4e", 0.1512, 0.019, 0.2542], ["I", "4e", 0.2126, 0.6971, 0.0503], ["I", "4e", 0.3781, 0.1701, 0.0506]], "relaxed_in": "r²SCAN+U+rVV10 (U = 1.7 eV on Mn)", "starting_structure": "a calculated one from the Alexandria database"}, "values": {"is_altermagnet": true, "largest_spin_moment_within_a_sphere_μB": 4.61, "wave_type": "d", "mean_splitting_in_the_top_1_eV_of_filled_states_eV": 0.017, "mean_splitting_in_the_bottom_1_eV_of_empty_states_eV": 0.015, "largest_splitting_in_those_filled_states_eV": 0.103, "is_clearly_below_other_sorts_of_order": false, "best_other_order_less_best_altermagnet_meV_per_magnetic_atom": 0.3}, "ground_state": {"method": "r²SCAN+U+rVV10", "program": "dft", "energy_above_hull_meV_per_atom": 3, "magnetic_order": "antiferromagnetic"}, "notes_on_the_results": {"notes": ["In the calculated order, spins are parallel out to 7.51 Å, and opposed in all of the Mn–Mn pairs at 7.90 Å and in all at 7.98 Å. The real crystal's pattern can be another.", "It is an altermagnet, of d-wave type. No translation or inversion takes one spin's atoms to the other's, but a twofold screw rotation does. So the two spins' bands are split, with a sign that changes across two surfaces through Γ. Of the orders that were searched, the best that isn't an altermagnet lies within 0.5 meV per Mn of it, which is too close to rank. That compares the best order of each sort on the structure and k-points of the search's rougher runs, and so leaves out what each gains by relaxing. An order that alternates from cell to cell is no altermagnet. For each of the 7 distinct ways to double the cell, the one that is most like this order was also run, with no atom moved from this order's own relaxed structure. The lowest of those, which alternates across the (110) planes, lies within 0.5 meV per Mn of it, which is too close to rank. The energy that is given for the best other order counts the lowest of the doubled cells too.", "The splittings leave out spin–orbit coupling, and are between each band and the same band of the other spin at its k-point. A mean splitting is over a mesh of 251 k-points that is skewed to keep off the planes where symmetry allows no splitting. The largest splitting found in the top 1 eV of the filled states is 0.10 eV, between −0.81 and −0.71 eV from the valence top, at a point near k = (0.35, 0.26, −0.35). Bands are paired in order of energy, which understates a splitting where they cross. Here k is in the reciprocal axes of the conventional cell.", "The remaining notes are on the crystal's structure and ground state.", "The spins lie 7.5 Å or more apart and hardly couple, so they would be paramagnetic at all but the lowest temperatures.", "The ground state's band edges weren't searched for again with spin–orbit coupling, so its gap with that may be too wide."]}, "run_times": {"this_property": ["r²SCAN+U+rVV10 single point with band energies (18 atoms, 60 k-points, bands at 125 k-points, spin-polarised): 69 s on 16 vCPUs (AMD EPYC).", "r²SCAN+U+rVV10 single point, 8 runs (spin-polarised): from 14 s to 92 s (both of those: 36 atoms, 16 k-points) on 16 vCPUs, summing to 5.3 min.", "Together these used 1.7 vCPU-hours."]}}